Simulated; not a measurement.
{"formula": "BaAu2Te2", "space_group": "I4_1/amd", "property": "Seebeck coefficient against doping and temperature", "of": {"carriers": "holes"}, "method": {"name": "Boltzmann equation at a constant relaxation time, on r²SCAN's bands with spin–orbit coupling and without rVV10", "program": "The DFT code and BoltzTraP2 26.3.1", "known_error": "In our only tests with gaps over 1 eV in r²SCAN, on three oxides and TiCoSb, whose gaps reach 2.2 eV, it fell short of all 14 measured coefficients, typically by a third."}, "notes": ["BoltzTraP2 interpolated the bands from 114 k-points that symmetry leaves distinct, and misses further points near the edges by about 1 meV.", "Each mass is that of one parabolic band with as many holes and the same conductivity or Seebeck coefficient.", "The values without an axis are for grains of all orientations side by side.", "While one sign of carrier conducts, the coefficient depends on how the relaxation time changes with energy, and not on its length. The second set of values has scattering in proportion to the density of states, which in doped crystals missed measurements by more, nearly always falling short, and sometimes had the wrong sign.", "The highest power factor is sought among the dopings of 10¹⁷ to 10²¹ per cm³ that give the coefficient the carriers' own sign, and leave the Fermi level within 0.5 eV of the gap.", "Doping only moves the Fermi level in the static crystal's bands, which is crude at 10²¹ per cm³. Phonon drag and polarons are left out, and whether the crystal can be so doped or so heated isn't calculated.", "The remaining notes are on the crystal's structure and ground state.", "The gap in r²SCAN+rVV10 is typically 20 to 30% too narrow, by our tests."], "caution": "Some of these results are doubtful; see the notes after them.", "structure": {"origin_choice": 2, "cell": {"a": 6.929, "c": 14.36}, "sites": [["Ba", "4a", 0, 0.75, 0.125], ["Au", "8d", 0, 0, 0.5], ["Te", "8e", 0, 0.25, 0.1164]], "relaxed_in": "r²SCAN+rVV10", "starting_structure": "a guess, made by putting other elements into another crystal's structure, and relaxing or resizing it with learned potentials"}, "values": {"net_doping_per_cm3": [1e+18, 1e+19, 1e+20, 1e+21], "seebeck_coefficient_microvolt_per_K": {"300 K": [488, 293, 125, 36], "600 K": [591, 394, 208, 69], "900 K": [644, 452, 260, 96]}, "seebeck_coefficient_with_scattering_by_density_of_states_microvolt_per_K": {"300 K": [430, 236, 74, 10], "600 K": [521, 324, 141, 24], "900 K": [565, 380, 190, 40]}, "seebeck_coefficient_by_axis_microvolt_per_K": {"a": {"300 K": [493, 298, 131, 38], "600 K": [599, 402, 216, 73], "900 K": [654, 460, 267, 100]}, "c": {"300 K": [475, 280, 108, 22], "600 K": [564, 366, 179, 45], "900 K": [603, 419, 227, 69]}}, "conductivity_over_relaxation_time_1e18_per_ohm_m_s": {"300 K": [0.047, 0.46, 4.4, 32], "600 K": [0.042, 0.42, 4.0, 31], "900 K": [0.037, 0.37, 3.6, 28]}, "conductivity_over_relaxation_time_by_axis_1e18_per_ohm_m_s": {"a": {"300 K": [0.051, 0.51, 5.0, 42], "600 K": [0.049, 0.49, 4.8, 40], "900 K": [0.045, 0.45, 4.4, 36]}, "c": {"300 K": [0.037, 0.37, 3.2, 14], "600 K": [0.028, 0.28, 2.5, 13], "900 K": [0.022, 0.22, 2.0, 12]}}, "undoped_seebeck_coefficient_microvolt_per_K": {"600 K": -364, "900 K": -283}, "undoped_seebeck_coefficient_with_scattering_by_density_of_states_microvolt_per_K": {"600 K": -685, "900 K": -526}, "undoped_seebeck_coefficient_by_axis_microvolt_per_K": {"a": {"600 K": -99, "900 K": -82}, "c": {"600 K": -739, "900 K": -580}}, "undoped_conductivity_over_relaxation_time_1e18_per_ohm_m_s": {"600 K": 4.6e-05, "900 K": 0.0045}, "undoped_conductivity_over_relaxation_time_by_axis_1e18_per_ohm_m_s": {"a": {"600 K": 4e-05, "900 K": 0.004}, "c": {"600 K": 5.7e-05, "900 K": 0.0055}}, "undoped_carriers_of_each_sign_per_cm3": {"600 K": 380000000000000.0, "900 K": 3.9e+16}, "fermi_level_below_the_valence_band_top_eV": {"300 K": [-0.08, -0.02, 0.07, 0.28], "600 K": [-0.22, -0.1, 0.03, 0.27], "900 K": [-0.39, -0.21, -0.02, 0.25]}, "conductivity_mass_in_electron_masses": {"300 K": [0.6, 0.61, 0.64, 0.87], "600 K": [0.67, 0.67, 0.7, 0.92], "900 K": [0.76, 0.76, 0.79, 1.0]}, "seebeck_mass_in_electron_masses": {"300 K": [0.96, 0.96, 1.0, 1.2], "600 K": [1.1, 1.1, 1.1, 1.2], "900 K": [1.1, 1.1, 1.1, 1.1]}, "highest_power_factor_over_relaxation_time_1e10_W_per_m_K2_s": {"300 K": 7.0, "600 K": 20, "900 K": 32}, "doping_at_that_power_factor_per_cm3": {"300 K": 2e+20, "600 K": 3e+20, "900 K": 4e+20}, "seebeck_coefficient_at_that_power_factor_microvolt_per_K": {"300 K": 103, "600 K": 135, "900 K": 158}, "gap_of_these_bands_eV": 1.23}, "ground_state": {"method": "r²SCAN+rVV10", "program": "dft", "energy_above_hull_meV_per_atom": 101, "magnetic_order": "none"}, "notes_on_the_results": {"notes": ["The bands have a gap of 1.23 eV, against a gap of 1.30 eV without spin–orbit coupling.", "Within 0.3 eV of their top, the valence bands have maxima at the zone-boundary point k = (0, 0, 1) (one valley, shared by 2 bands). Here k is in the reciprocal axes of the conventional cell. Valleys with a barrier of under 15 meV between them count as one.", "The undoped values hang on the gap, and the coefficient above all on the assumption that electrons and holes have the same relaxation time. At 600 and 900 K they hold only for a perfect crystal, since a real one's defects can outnumber so few carriers. At 600 K the coefficient can be tens of μV/K off, since the sums count no state over 18 kT from the Fermi level. At 300 K the gap is too wide for the sums to give them.", "The remaining notes are on the crystal's structure and ground state.", "Another structure of this formula, one built by analogy with a form of BaAg₂Te₂, in space group Pnma, lies 49 meV per atom below the crystal."]}, "run_times": {"this_property": ["r²SCAN single point, 2 runs (10 atoms): 9 s (32 k-points) and 13 s (147 k-points) on 4 vCPUs (AMD EPYC).", "r²SCAN single point with band energies, 2 runs (10 atoms, 32 k-points): 13 s (bands at 14 k-points) and 22 s (bands at 41 k-points) on 4 vCPUs (AMD EPYC).", "r²SCAN+SOC single point with band energies, 3 runs (10 atoms, 32 k-points): from 11 s (bands at 20 k-points) to 44 s (bands at 77 k-points) on 16 vCPUs, summing to 81 s.", "BoltzTraP2, band interpolation and Boltzmann transport (10 atoms, 9 bands, 114 irreducible k-points): 3 s on 4 vCPUs (Intel Xeon).", "BoltzTraP2, band interpolation and search for valleys (10 atoms, 9 bands, 114 irreducible k-points): 2 s on 4 vCPUs (Intel Xeon).", "Together these used 26 vCPU-minutes."]}}